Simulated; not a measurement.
{"material": "bilayer HfTiSe₄", "family": "van der Waals bilayers", "design": {"layer": "HfTiSe4"}, "method": "The DFT code. r²SCAN+rVV10 with PAW at 500 eV (700 eV for the lattice) and 0.1 eV of Gaussian smearing, on two layers in about 14 Å or more of vacuum. The lattice and atoms are relaxed, and again with the layers pressed up to 1.2 Å closer, and the lower minimum is kept. Then one layer is moved in steps of 0.1 to 0.25 Å, and the planes of atoms are nudged. Band gaps are found on a k-mesh, where any spin–orbit shift is r²SCAN's, and any shift to HSE06 is interpolated from a mesh that may be coarser.", "check_against_measurements": {"summary": "Against the shear modes of few-layer graphene, hBN and 18 stacks of chalcogenides, measured by Raman scattering or pump and probe, the mean shear stiffness was 38% off in a change between two of them, and it met the check's bar only without Bi₂Te₃ (Zhao et al., 2014), which had been set aside beforehand. It was too low in every case, and by 26 to 62% in the tellurides, among them MnBi₂Te₄ (Bartram et al., 2022), the only magnet or ternary, and one crystal's softer direction was threefold off (Froehlicher et al., 2017). Against breathing modes the normal stiffness was too low in 17 of 20 crystals, and most of its error is from Bi₂Te₃ and MnBi₂Te₄, whose measurements others contradict. The gap was 0.15 Å wider on average than 26 bulk crystals' (Crystallography Open Database), or 0.08 Å without the four whose outermost atoms are pnictogens. The work of separation missed its bar, and at 0.19 J/m² off in a change did no better than predicting none.", "properties": {"shear stiffness": {"bar": "met", "least_change_taken_as_resolved": "40%"}, "normal stiffness": {"bar": "missed, with an error in a change of 76% on all 20 crystals, against a bar of 28%, and 104% for predicting no change", "least_change_taken_as_resolved": "80%"}, "gap between the layers": {"bar": "missed, with an error in a change of 0.33 Å, against a bar of 0.15, and 0.64 for predicting no change", "least_change_taken_as_resolved": "0.35 Å"}}, "failed": {"work of separation": "an error in a change of 0.19 J/m², against a bar of 0.10 and 0.19 for predicting no change"}}, "no_result": "The stack is not at a minimum: its energy falls as some of its planes move.", "run_times": ["r²SCAN+rVV10 relaxation of the lattice in the DFT code, 2 runs (12 atoms): 105 to 224 s each on 16 vCPUs (AMD EPYC).", "r²SCAN+rVV10 relaxation (12 atoms): 12 s on 16 vCPUs (AMD EPYC).", "r²SCAN+rVV10 relaxation, 2 runs (6 atoms): 185 to 186 s each on 4 vCPUs (AMD EPYC).", "r²SCAN+rVV10 single points, 6 runs (12 atoms): 116 to 391 s each on 16 vCPUs (AMD EPYC)."]}